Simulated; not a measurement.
{"formula": "SrBi2Nb2O9", "space_group": "Cmc2_1", "property": "a first look at the phonon spectrum and its stability", "method": {"name": "harmonic phonons in a learned potential, starting from the crystal as relaxed in r²SCAN", "program": "the learned potential PET-OMAD", "settings": {"potential": "PET-OMAD"}, "run_in": "PET-OMAD", "by_quantity": ["standard entropy: PET-OMAD, harmonic, on a structure that the potential relaxed and DFT didn't, at 298 K", "heat capacity: PET-OMAD, harmonic, at constant volume, on a structure that the potential relaxed and DFT didn't, at 298 K", "highest phonon at Γ without LO–TO splitting: PET-OMAD, harmonic, on a structure that the potential relaxed and DFT didn't"], "in_general": "The potential, and not DFT, relaxes the crystal. Force constants come from moving each atom in a supercell. A potential has no electric fields or spins, so the LO–TO splitting is missing. In PET-MAD, 14 of 217 non-magnetic crystals known at room temperature have imaginary modes, and nine in ten of the stable ones' entropies lie within 8% of measured ones (CRC Handbook; Robie and Hemingway, 1995). The potential gives the forces, and no DFT is run. Our own scripts relax the crystal, and find the force constants and frequencies at the calculated wavevectors. phonopy interpolates, and the scripts sum over its modes."}, "notes": ["Dispersion: every mode's frequency in cm⁻¹ along three lines from Γ, in the reciprocal axes of the conventional cell, up to the wave that doubles the primitive cell. A point with * is interpolated."], "values": {"has_no_imaginary_phonon_by_a_learned_potential": true, "lowest_optical_phonon_at_Γ_(negative_if_imaginary)_by_a_learned_potential_in_cm⁻¹": 41, "highest_phonon_at_Γ_without_the_LO_shift_by_a_learned_potential_in_cm⁻¹": 855, "lowest_phonon_among_the_waves_that_double_the_cell_(negative_if_imaginary)_by_a_learned_potential_in_cm⁻¹": 27, "most_imaginary_phonon_(negative_or_0_if_there_is_none)_by_a_learned_potential_in_cm⁻¹": 0, "top_of_the_phonon_spectrum_by_a_learned_potential_in_cm⁻¹": 867, "mean_phonon_frequency_by_a_learned_potential_in_cm⁻¹": 302, "ratio_of_the_lowest_phonon_gap's_upper_edge_to_its_lower_(1_if_there_is_no_gap)_by_a_learned_potential": 1.1, "zero-point_energy_by_a_learned_potential_in_meV_per_atom": 56.2, "vibrational_entropy_at_298_K_by_a_learned_potential_in_J/(K·mol_of_atoms)": 24.4, "harmonic_heat_capacity_at_298_K_by_a_learned_potential_in_J/(K·mol_of_atoms)": 20.3}, "structure": {"cell": {"a": 24.981, "b": 5.573, "c": 5.591}, "sites": [["Sr", "4a", 0, 0.25, 0], ["Bi", "8b", 0.1998, 0.2188, 0.078], ["Nb", "8b", 0.0835, 0.2504, 0.4966], ["O", "4a", 0, 0.297, 0.4636], ["O", "8b", 0.0675, 0.0188, 0.7378], ["O", "8b", 0.0847, 0.4754, 0.1987], ["O", "8b", 0.1567, 0.1833, 0.4613], ["O", "8b", 0.2501, 0.479, 0.2829]], "relaxed_in": "r²SCAN", "starting_structure": "a calculated one from the Materials Project"}, "notes_on_the_results": {"notes": ["Harmonic phonons in the learned potential PET-OMAD, which learned PBEsol, from moving each atom in a supercell at least 11 Å across. The potential itself relaxed the crystal, to 13.68 Å³ per atom, and every value here is for that structure, which DFT didn't relax. The potential has no electric fields, so a polar insulator's LO–TO splitting is missing, and the top of its spectrum may be too low.", "Stability: no mode is imaginary at the wavevectors that were calculated. Between them the interpolation dips to 22i cm⁻¹ in a few modes, which is probably its own error.", "At Γ the optical modes are at 41, 45, 49, 50, 70, 75, 78, 78, 96, 100, 101, 101, 121, 123, 124, 133, 133, 136, 140, 143, 149, 149, 155, 158, 166, 174, 175, 187, 197, 197, 207, 216, 217, 221, 223, 235, 236, 247, 249, 252, 263, 264, 270, 292, 298, 299, 302, 315, 317, 320, 320, 337, 345, 346, 346, 382, 400, 404, 407, 412, 421, 428, 428, 430, 430, 463, 492, 517, 536, 547, 550, 563, 595, 612, 614, 615, 618, 717, 772, 854 and 855 cm⁻¹. The whole spectrum's top is 867 cm⁻¹.", "On the zone's boundary, where a wave doubles the cell, the lowest mode at each point is 27 cm⁻¹ at q = (1, 0, 0), 38 cm⁻¹ at q = (1/2, 1/2, 0), 41 cm⁻¹ at q = (0, 0, 1/2), 48 cm⁻¹ at q = (1, 0, 1/2) and 49 cm⁻¹ at q = (1/2, 1/2, 1/2). The softest has 82% of its kinetic energy on Bi, and moves the atoms mostly along c. Bi moves furthest. Here q is in the reciprocal axes of the conventional cell.", "Branches, with each element's share of their kinetic energy: 80 from 0 to 655 cm⁻¹ (63% O, 15% Bi, 15% Nb); 4 from 717 to 867 cm⁻¹ (96% O). The gap between them is 62 cm⁻¹ wide, and the frequency of its upper edge is 1.10 times that of its lower edge.", "The mean frequency is 302 cm⁻¹. By element it is 141 for Sr, 94 for Bi, 243 for Nb and 379 for O. At 298 K the root-mean-square displacement along one axis, averaged over all directions, is 0.112 Å for Sr, 0.138 Å for Bi, 0.103 Å for Nb and 0.129 Å for O. No displacement here counts as a value, and each may be far off, since they rest on the longest waves, which the interpolation makes too soft.", "The zero-point energy is 56.2 meV per atom, and the vibrational free energy, with it, is 19 meV per atom at 298 K, −84 at 600 K and −277 at 1000 K. At 298 K the entropy is 24.4 and the heat capacity at constant volume 20.3 J/(K·mol of atoms), which is 81% of 3R. These leave out anharmonicity, thermal expansion and any part of the electrons or spins.", "Along (ζ, 0, 0), ζ = 0: 0 (×3), 41, 45, 49, 50, 70, 75, 78, 78, 96, 100, 101, 101, 121, 123, 124, 133, 133, 136, 140, 143, 149, 149, 155, 158, 166, 174, 175, 187, 197, 197, 207, 216, 217, 221, 223, 235, 236, 247, 249, 252, 263, 264, 270, 292, 298, 299, 302, 315, 317, 320, 320, 337, 345, 346, 346, 382, 400, 404, 407, 412, 421, 428, 428, 430, 430, 463, 492, 517, 536, 547, 550, 563, 595, 612, 614, 615, 618, 717, 772, 854, 855; ζ = 1/2*: 17, 18, 26, 43, 49, 54, 67, 72, 72, 78, 79, 97, 99, 100, 105, 119, 121, 127, 129, 133, 135, 141, 146, 149, 155, 158, 165, 169, 175, 176, 186, 197, 200, 210, 213, 217, 220, 225, 234, 236, 247, 250, 252, 263, 265, 273, 294, 296, 300, 305, 315, 318, 319, 330, 340, 344, 348, 370, 382, 400, 404, 406, 412, 418, 424, 428, 429, 436, 492, 494, 517, 535, 548, 551, 563, 596, 614, 614, 616, 619, 719, 765, 854, 855; ζ = 1: 27, 28, 33, 40, 53, 58, 61, 69, 75, 79, 80, 98, 99 (×2), 105, 117, 120, 128, 131, 133, 136, 138, 148, 150, 157, 159, 167, 171, 176, 179, 185, 197, 205, 208, 214, 214, 218, 227, 232, 236, 246, 252, 252, 262, 266, 275, 296, 298, 300, 305, 316, 319, 320, 326, 343, 343, 350, 382, 399, 400, 401, 404, 412, 414, 423, 428, 429, 438, 495, 517, 535, 542, 548, 551, 563, 595, 613, 616, 618, 621, 734, 735, 854, 854.", "Along (0, ζ, 0), ζ = 0: as above; ζ = 1/2*: 28, 45, 46, 55, 68, 68, 75, 80, 84, 89, 92, 102, 106, 113, 114, 119, 125, 130, 135, 141, 143, 152, 156, 158, 165, 168, 173, 183, 184, 187, 199, 205, 211, 216, 223, 229, 233, 237, 254, 260, 261, 266, 269, 278, 279, 285, 292, 299, 304, 309, 316, 325, 329, 336, 347, 348, 354, 361, 367, 369 (×2), 384, 424, 436, 436, 440, 445, 459, 460, 480, 505, 506, 579, 588, 597, 600, 608, 614, 653, 654, 795, 812, 814, 833; ζ = 1: 27, 28, 33, 40, 53, 58, 61, 69, 75, 79, 80, 98, 99 (×2), 105, 117, 120, 128, 131, 133, 136, 138, 148, 150, 157, 159, 167, 171, 176, 179, 185, 197, 205, 208, 214, 214, 218, 227, 232, 236, 246, 252, 252, 262, 266, 275, 296, 298, 300, 305, 316, 319, 320, 326, 343, 343, 350, 382, 399, 400, 401, 404, 412, 414, 423, 428, 429, 438, 495, 517, 535, 542, 548, 551, 563, 595, 613, 616, 618, 621, 734, 735, 854, 854.", "Along (0, 0, ζ), ζ = 0: as above; ζ = 1/4*: 6, 33, 35, 43, 60, 62, 74, 74, 78, 78, 92, 96, 107, 114, 116, 119, 119, 128, 131, 135, 139, 149, 153, 157, 158, 159, 164, 175, 175, 188, 190, 192, 206, 208, 208, 212, 230, 241, 243, 254, 262, 262, 264, 272, 284, 290, 294, 296, 304, 309, 318, 321, 323, 331, 340, 342, 344, 364, 391, 395, 395, 400, 405, 418, 420, 424, 441, 442, 462, 486, 513, 533, 547, 560, 600, 602, 618, 618, 622, 630, 733, 756, 849, 863; ζ = 1/2: 41 (×2), 53 (×2), 73 (×2), 74 (×2), 89 (×2), 101 (×2), 109 (×2), 113 (×2), 127 (×2), 130 (×2), 156 (×2), 157 (×2), 172 (×2), 174 (×2), 186 (×2), 187 (×2), 209 (×2), 226 (×2), 240 (×2), 244 (×2), 259 (×2), 275 (×2), 288 (×2), 292 (×2), 308 (×2), 319 (×2), 347 (×2), 362 (×2), 370 (×2), 385 (×2), 400 (×2), 405 (×2), 430 (×2), 457 (×2), 457 (×2), 505 (×2), 575 (×2), 587 (×2), 627 (×2), 639 (×2), 803 (×2), 821 (×2)."], "on_the_method": {"caveats": ["Stability: no mode is imaginary at the wavevectors that were calculated. Between them the interpolation dips to 22i cm⁻¹ in a few modes, which is probably its own error."]}}, "run_times": {"this_calculation": ["The learned potential PET-OMAD, relaxation, and finite-displacement phonons in a supercell (224 atoms, 168 displacements): 2.0 min on 4 vCPUs (AMD EPYC).", "phonopy, phonon spectrum and thermal properties from given force constants (28 atoms): 3 s on 4 vCPUs (AMD EPYC).", "phonopy, phonon dispersion from given force constants (28 atoms): 2 s on 4 vCPUs (AMD EPYC).", "Together these used 8.3 vCPU-minutes."]}}